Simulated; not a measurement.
{"formula": "SnGeS3", "space_group": "P2_1/c", "property": "point defect", "of": {"defect": "interstitial Ge"}, "method": {"name": "HSE06 supercell at one k-point, with the atoms held where r²SCAN+rVV10 left them after a search in PBEsol, and corrected for its size", "program": "VASP 6.6.1, with our DFT code for the band gap and the permittivities, and pydefect 0.10.1 for the correction"}, "notes": ["Charges from +4 to 0 were calculated, in a supercell of 60 atoms whose images lie 10.1 Å apart. There, at one mean-value k-point, away from Γ, VASP relaxed 18 defect structures with PBEsol, and then, with r²SCAN+rVV10, the best at each charge that the defect held. A relaxation stops, often at its first step in the second functional, once it is predicted to gain under 4 meV more in the first or 8 meV in the second, and that gain is counted. One that runs out of steps may have up to 50 meV left. The size correction (after Kumagai and Oba) uses a static permittivity of 9 to 57 by axis.", "VASP then ran HSE06 on four of the defect's structures and on the perfect cell, with the atoms held. Those are the states that were stable in r²SCAN or might become so, and the hybrid hasn't tested any other charge. The valence-band top is the perfect cell's highest level, moved by r²SCAN's step from its k-point to the true top, and the gap of 2.2 eV is HSE06's by our DFT code. These values leave out spin–orbit coupling, which hardly changes the ground state's gap.", "Only its likeliest places were calculated, so a lower one may have been missed. Only the nearest neighbours are listed, so longer bonds may be left out.", "The remaining notes are on the crystal's structure and ground state.", "The gap in r²SCAN+rVV10 is typically 20 to 30% too narrow, by our tests."], "caution": "Some of these results are doubtful; see the notes after them.", "structure": {"cell": {"a": 7.312, "b": 10.14, "c": 6.849, "beta": 105.2}, "sites": [["Sn", "4e", 0.1234, 0.0802, 0.2743], ["Ge", "4e", 0.3177, 0.7093, 0.4966], ["S", "4e", 0.0529, 0.6769, 0.9196], ["S", "4e", 0.2225, 0.5054, 0.415], ["S", "4e", 0.4907, 0.2159, 0.6873]], "relaxed_in": "r²SCAN+rVV10", "starting_structure": "a measured one from the Crystallography Open Database"}, "values": {"host_band_gap_eV": 2.17, "stable_charges": [2, 0], "further_charges_may_be_stable": true, "transition_levels": [{"charges": "+2/0", "above_valence_band_eV": 1.28, "below_conduction_band_eV": 0.89}]}, "ground_state": {"method": "r²SCAN+rVV10", "program": "our DFT code", "energy_above_hull_meV_per_atom": 0, "magnetic_order": "none"}, "notes_on_the_results": {"notes": ["As the Fermi level rises through the gap, the defect's charge goes from +2 to 0. (+2/0) lies 1.28 eV above the valence-band top and 0.89 eV below the conduction-band bottom. It takes more than one electron at once (negative U), and there the charge +1 lies 0.37 eV higher. No negative state was found to be stable in the gap.", "Counting from the valence-band top, the study from r²SCAN+rVV10's energies, in the same gap, has (+2/0) at 1.21 eV.", "At a charge of +2, it has 3 S at 2.33 to 2.35 Å and 1 Sn at 2.79 Å, and one Sn atom has moved 1.9 Å away from it. At a charge of 0, it has 2 S at 2.49 Å and 1 Ge at 2.53 Å.", "No run was made at a negative charge, since the search stops where PBEsol shows no level of the defect's own for more electrons, so such a state isn't ruled out.", "The remaining notes are on the crystal's structure and ground state.", "Learned potentials relaxed some other structures of this formula and put them higher, and DFT didn't calculate them, so one may still be lower."], "on_the_method": {"known_error": "This sort of defect wasn't checked systematically, but donors' levels deeper than 0.1 eV were 0.3 eV from measured ones on average, and anion vacancies' 0.5 eV."}}, "run_times": {"this_property": ["Our DFT code, r²SCAN single point (20 atoms, 20 k-points): 8 s on 4 vCPUs (AMD EPYC).", "Our DFT code, r²SCAN single point (20 atoms, 90 k-points): 15 s on 16 vCPUs (AMD EPYC).", "Our DFT code, r²SCAN single point with band energies, 2 runs (20 atoms, 20 k-points): 9 s (bands at 30 k-points) and 16 s (bands at 78 k-points) on 16 vCPUs (AMD EPYC).", "Our DFT code, r²SCAN single point with band energies (20 atoms, 20 k-points, bands at 10 k-points): 10 s on 4 vCPUs (AMD EPYC).", "Our DFT code, HSE06 single point with band energies (20 atoms, 24 k-points, bands at 2 k-points): 2.1 min on 32 vCPUs (AMD EPYC).", "Our DFT code, r²SCAN single point with band energies (20 atoms, 40 k-points, bands at 4 k-points): 20 s on 4 vCPUs (AMD EPYC).", "Our DFT code, r²SCAN DFPT Γ-point phonons, permittivity and Born charges with their ground state (20 atoms, 32 k-points, further k-points of its own for the field's response): 88 s on 16 vCPUs (AMD EPYC).", "Our DFT code, r²SCAN DFPT Γ-point phonons with their ground state (20 atoms, 120 k-points): 2.5 min on 16 vCPUs (AMD EPYC).", "pydefect, finite-size charge corrections, 21 runs: 2 to 8 s each on 4 vCPUs (AMD EPYC), summing to 67 s.", "Its runs, timed or not, include those on the perfect crystal, and the semilocal search for the defect's structures."]}}